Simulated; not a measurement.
{"reaction": "P(nPr)3 → P(nPr)2 + nPr", "what": "Loss of nPr from tripropylphosphine as a radical, in the gas", "ligands": {"nPr": "propyl"}, "about": "Each species is calculated as one uncharged molecule in vacuum, in its lowest form found, whatever its form in a real solid, liquid or vapour. Molecules are chosen to fill series, and some have never been made.", "series": ["Loss of nPr from M(nPr)3 as a radical, in the gas", "Loss of X from PX3 as a radical, in the gas", "Loss of nPr from P(nPr)Z2 as a radical, in the gas"], "method": {"program": "The DFT code, in Gaussian basis sets, with all electrons and scalar relativity (X2C).", "structures": "Shapes, conformers and spins were searched with the learned potential OrbMol-v2. The lowest few of each spin were then relaxed in PBE0-D3(BJ), which also gave the harmonic vibrations. That used x2c-TZVPPall on C and H, and the energies' basis on other atoms.", "energies": "Single points on those structures, each with a search for lower electronic states, in x2c-TZVPPall (quadruple zeta from K on) with added diffuse functions, and with no counterpoise correction. Open shells are unrestricted, and so is a singlet where that lowers it. Each species has the spin that is lowest in ωB97M-V, which is the main method. ωB97M(2) is a double hybrid.", "CCSD(T)": "On restricted Hartree–Fock orbitals, in x2c-TZVPPall, plus MP2's change on going to x2c-QZVPPall with added diffuse functions. Hf to Hg instead have cc-pwCVTZ-PP and cc-pwCVQZ-PP, with core potentials. The valence is correlated, with any shells just under it, and the rest is frozen. It isn't extrapolated to a complete basis.", "thermal_terms": "An ideal gas at 1 bar, of rigid rotors with PBE0-D3(BJ)'s unscaled harmonic vibrations. The entropy of modes under about 100 cm⁻¹ is damped by Grimme's formula. Only one conformer counts, so entropies and free energies of floppy molecules are rough. All the methods share these terms, and the spin–orbit shift.", "charges_and_bond_orders": "Intrinsic charges and spin populations come from the DFT code's own form of intrinsic atomic orbitals, and bond orders are Wiberg–Mayer indices in similar orbitals.", "spin_orbit_coupling": "Only degenerate radicals' first-order lowering is counted, from their PBE0 orbitals, or for a free atom from the DFT code's built-in PBE atom."}, "check_against_measurements": "On 36 measured main-group bond enthalpies (nearly all to H, halogens or alkyls, and none of them to Ga or In), ωB97M-V is off by a mean of 10 kJ/mol (3.1%), and passes the marks that were set beforehand. Its changes between like molecules are 18% off, and 40 of the 40 clear ones have the right sign. The other methods' mean errors are PBE0-D3(BJ) 4.7% on 39, r²SCAN-D4 5.4% on 39, ωB97M(2) 3.3%, CCSD(T) 3.3% on 38. Cases that the two ωB97M functionals were probably fitted to don't count for those.", "check_of_the_search": "Of 139 random reactions that were searched again, with 2.5 times the effort and other random starts, 0 of 263 species and 2 of 32 saddles came out over 4 kJ/mol lower. The largest fall in a barrier was 41 kJ/mol (13%). The reaction enthalpies moved by a mean of 0.1 kJ/mol (0.04%). That leaves out 1 whose repeat hadn't ended.", "products_less_reactants": {"enthalpy_at_298_K_kJ_per_mol": {"ωB97M-V": 302.5, "PBE0-D3(BJ)": 286.5, "r²SCAN-D4": 266.9, "ωB97M(2)": 305.5, "CCSD(T)": 298.2}, "agreement": "The 5 values agree on its sign. They span 39 kJ/mol, or 13% of ωB97M-V's.", "its_parts_kJ_per_mol": {"ωB97M-V electronic energy": 319.7, "spin–orbit shift": 0.0, "PBE0-D3(BJ) zero-point energy": -21.6, "heating to 298 K": 4.3}, "PBE0-D3(BJ)_entropy_at_298_K_J_per_mol_K": 208, "ωB97M-V_Gibbs_energy_at_1_bar_kJ_per_mol": {"298 K": 241, "500 K": 197, "700 K": 154}, "D3(BJ)_dispersion's_part_of_PBE0's_value_kJ_per_mol": 19.5}, "the_broken_bond_in_PBE0-D3(BJ)": {"ligand": "nPr", "distances_Å": {"P–C": 1.852}, "bond_order": 0.96, "relaxed_force_constant_N_per_m": 271, "ligand's_intrinsic_charge_e": -0.17, "ligand's_Bader_charge_e": -0.49, "electronic_energy_to_part_the_unrelaxed_fragments_kJ_per_mol": 342, "their_relaxation_afterwards_kJ_per_mol": {"the rest": -2, "the ligand": -37}}, "ceilings_on_the_rate": {"method": "A rough ceiling, as no path was searched: the equilibrium constant, times the rate at which the two products would rejoin if every collision of hard spheres 5 Å across did so, and at most kT/h. A barrier to rejoining, a change of spin or the need to line up makes the real rate lower, perhaps by powers of ten. It's the forward rate alone, in the high-pressure limit, so a small molecule at a reactor's pressure can be far slower, and a surface far faster. The rates aren't checked against measurements, and an error of 10 kJ/mol changes one 8-fold at 300 °C. The methods share their entropies, whose error can be tenfold too, and isn't in the spread.", "200 °C": {"log10_of_the_rate_per_s": {"ωB97M-V": -12.6, "PBE0-D3(BJ)": -10.8, "r²SCAN-D4": -8.7, "ωB97M(2)": -12.9, "CCSD(T)": -12.1}, "spread_across_methods_in_powers_of_ten": 4.3, "in_ωB97M-V": {"set_by": "the products' parting", "ΔH_kJ_per_mol": 303, "log10_of_the_prefactor_of_exp(−ΔH/RT)_per_s": 20.8}}, "300 °C": {"log10_of_the_rate_per_s": {"ωB97M-V": -6.8, "PBE0-D3(BJ)": -5.3, "r²SCAN-D4": -3.5, "ωB97M(2)": -7.0, "CCSD(T)": -6.4}, "spread_across_methods_in_powers_of_ten": 3.5, "in_ωB97M-V": {"set_by": "the products' parting", "ΔH_kJ_per_mol": 302, "log10_of_the_prefactor_of_exp(−ΔH/RT)_per_s": 20.8}}, "400 °C": {"log10_of_the_rate_per_s": {"ωB97M-V": -2.7, "PBE0-D3(BJ)": -1.4, "r²SCAN-D4": 0.1, "ωB97M(2)": -2.9, "CCSD(T)": -2.3}, "spread_across_methods_in_powers_of_ten": 3.0, "in_ωB97M-V": {"set_by": "the products' parting", "ΔH_kJ_per_mol": 302, "log10_of_the_prefactor_of_exp(−ΔH/RT)_per_s": 20.7}}}, "species": [{"species": "P(nPr)3", "name": "tripropylphosphine", "formula": "C9H21P", "spin": "singlet", "starts_relaxed": {"by the learned potential": 52, "by DFT, until clearly higher": 2}, "in_PBE0-D3(BJ)": {"bonds_to_the_centre": [{"ligand": "nPr", "count": 3, "distances_Å": {"P–C": 1.848}, "bond_order": 0.96, "relaxed_force_constant_N_per_m": 278, "ligand's_intrinsic_charge_e": -0.17}], "angles_degrees": {"C–P–C": [99, 102]}, "centre's_charge_e": {"intrinsic": 0.52, "Bader": 1.49}, "dipole_moment_D": 1.36, "highest_filled_level_eV": -6.13, "orbital_gap_eV": 5.91, "zero_point_energy_kJ_per_mol": 747.1, "entropy_at_298_K_J_per_mol_K": 489, "strongest_harmonic_infrared_bands_[cm⁻¹,km/mol]": [[1094, 29], [3040, 129], [3049, 68], [3085, 43], [3116, 236]], "atoms_Å": "P 0.000 0.000 0.000; C -3.050 0.865 2.754; C -2.358 0.329 1.513; C -0.903 0.763 1.420; H -4.094 0.549 2.800; H -2.555 0.512 3.662; H -3.032 1.958 2.774; H -2.411 -0.764 1.501; H -2.898 0.667 0.623; H -0.833 1.855 1.384; H -0.367 0.447 2.322; C -1.722 2.762 -2.744; C -1.004 2.289 -1.490; C -0.850 0.777 -1.450; H -1.177 2.465 -3.643; H -1.826 3.849 -2.761; H -2.723 2.330 -2.809; H -0.020 2.763 -1.435; H -1.554 2.629 -0.608; H -1.832 0.297 -1.514; H -0.307 0.431 -2.336; C 3.816 1.480 -0.944; C 2.484 0.763 -1.096; C 1.562 0.983 0.094; H 3.672 2.557 -0.835; H 4.461 1.316 -1.809; H 4.350 1.128 -0.058; H 2.653 -0.310 -1.230; H 1.991 1.107 -2.010; H 1.344 2.050 0.214; H 2.065 0.663 1.012"}}, {"species": "P(nPr)2", "name": "dipropylphosphorus", "formula": "C6H14P", "spin": "doublet", "⟨S²⟩_in_ωB97M-V": 0.753, "starts_relaxed": {"by the learned potential": 32, "by DFT, until clearly higher": 3}, "in_PBE0-D3(BJ)": {"bonds_to_the_centre": [{"ligand": "nPr", "count": 2, "distances_Å": {"P–C": 1.846}, "bond_order": 1.0, "relaxed_force_constant_N_per_m": 276, "ligand's_intrinsic_charge_e": -0.16}], "angles_degrees": {"C–P–C": [99]}, "centre's_charge_e": {"intrinsic": 0.32, "Bader": 0.97}, "centre's_intrinsic_spin_population": 0.97, "dipole_moment_D": 1.43, "highest_filled_level_eV": -5.86, "orbital_gap_eV": 3.79, "zero_point_energy_kJ_per_mol": 493.9, "entropy_at_298_K_J_per_mol_K": 410, "strongest_harmonic_infrared_bands_[cm⁻¹,km/mol]": [[1490, 20], [3013, 23], [3042, 107], [3078, 20], [3116, 155]], "atoms_Å": "P 0.000 0.000 0.000; C 1.761 1.263 -3.594; C 1.616 0.863 -2.136; C 0.187 0.488 -1.770; H 2.792 1.528 -3.836; H 1.462 0.446 -4.257; H 1.131 2.124 -3.830; H 2.279 0.020 -1.915; H 1.950 1.683 -1.492; H -0.489 1.327 -1.974; H -0.160 -0.342 -2.398; C -3.819 -1.098 1.350; C -2.328 -0.806 1.360; C -1.810 -0.358 0.000; H -4.391 -0.212 1.064; H -4.170 -1.418 2.333; H -4.059 -1.890 0.636; H -2.107 -0.034 2.103; H -1.778 -1.697 1.680; H -2.014 -1.126 -0.755; H -2.343 0.542 -0.331"}}, {"species": "nPr", "name": "propyl radical", "formula": "C3H7", "smiles": "[CH2]CC", "spin": "doublet", "⟨S²⟩_in_ωB97M-V": 0.753}], "run_times": ["search over shapes, conformers and spins, with the learned potential OrbMol-v2, 3 runs (10 to 31 atoms): 22 to 158 s each on 4 vCPUs (AMD EPYC).", "PBE0-D3(BJ) relaxations and vibrations, in the DFT code (31 atoms): 173 s on 16 vCPUs (AMD EPYC).", "single points in four functionals, with PBE0's charges and bond orders, in the DFT code (31 atoms): 165 s on 16 vCPUs (AMD EPYC).", "PBE0-D3(BJ) relaxations and vibrations, in the DFT code (21 atoms): 171 s on 8 vCPUs (AMD EPYC).", "single points in four functionals, with PBE0's charges and bond orders, in the DFT code (21 atoms): 159 s on 8 vCPUs (Intel Xeon).", "PBE0-D3(BJ) relaxations and vibrations, in the DFT code (10 atoms): 15 s on 4 vCPUs (AMD EPYC).", "single points in four functionals, with PBE0's charges and bond orders, in the DFT code (10 atoms): 35 s on 4 vCPUs (AMD EPYC).", "CCSD(T) in a triple-zeta basis, and MP2 in a quadruple-zeta one, in the DFT code (31 atoms): 38 s on one H200.", "CCSD(T) in a triple-zeta basis, and MP2 in a quadruple-zeta one, in the DFT code, in which at least one calculation stopped for want of memory (21 atoms): 190 s on 16 vCPUs (AMD EPYC).", "CCSD(T) in a triple-zeta basis, and MP2 in a quadruple-zeta one, in the DFT code (21 atoms): 1,075 s on 32 vCPUs (AMD EPYC).", "CCSD(T) in a triple-zeta basis, and MP2 in a quadruple-zeta one, in the DFT code (10 atoms): 22 s on 8 vCPUs (AMD EPYC).", "PBE0-D3(BJ) single points of the two unrelaxed fragments, in the DFT code (21 atoms): 11 s on 8 vCPUs (Intel Xeon)."]}